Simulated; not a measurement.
{"formula": "Ba4PdO6", "space_group": "R-3c", "property": "band gap under pressure", "method": {"name": "r²SCAN, from cells of slightly less and more volume with the shape and atoms relaxed, at 0 K", "program": "dft", "known_error": "In our tests of r²SCAN on nine mostly stiff crystals without moments, the gap's dE/d ln V was on average 1.0 eV from the measured one and its dE/dP 7 meV per GPa, though a soft crystal's error per GPa can be many times that."}, "notes": ["The remaining notes are on the crystal's structure and ground state.", "In our tests on compounds of Rh, Ir, Pd, Pt or Au with oxygen or a halogen, the gap in r²SCAN was typically 30 to 50% narrower than HSE06's, which may itself be too wide."], "caution": "Some of these results are doubtful; see the notes after them.", "values": {"gap_slope_with_pressure_meV_per_GPa": -0.7, "gap_slope_with_log_volume_eV": 0.06, "least_direct_gap_slope_with_log_volume_eV": 0.06, "hydrostatic_bulk_modulus_GPa": 84.0}, "structure": {"cell": {"a": 10.224, "c": 12.706}, "sites": [["Ba", "6a", 0, 0, 0.25], ["Ba", "18e", 0.3698, 0, 0.25], ["Pd", "6b", 0, 0, 0], ["O", "36f", 0.0216, 0.1766, 0.4058]], "relaxed_in": "r²SCAN", "starting_structure": "a calculated one from the Materials Project"}, "ground_state": {"method": "r²SCAN", "program": "dft", "energy_above_hull_meV_per_atom": 0, "band_gap_eV": 1.66, "magnetic_order": "none"}, "notes_on_the_results": {"notes": ["With 2% less and more volume (steps of 0.02 in ln V), and the shape and atoms relaxed, the pressure changes by +1.77 and −1.59 GPa, which is a bulk modulus of 84.0 GPa. Each 1% of volume changes a by 0.37% and c by 0.27%.", "The r²SCAN gap changes by −1 meV when squeezed and by +1 meV when stretched, so dE/d ln V is 0.06 eV and dE/dP is −0.7 meV per GPa.", "The gap stays direct, so the least direct gap has nearly the same slope.", "A slope of under 1 eV in the volume is within the method's error, so even its sign is unsure."]}, "run_times": {"this_property": ["r²SCAN relaxation in a fixed cell, 5 runs (22 atoms, 108 k-points): from 10 s (2 steps) to 18 s (4 steps) on 16 vCPUs (AMD EPYC), summing to 67 s.", "r²SCAN single point with band energies, 3 runs (22 atoms, 32 k-points, bands at 24 k-points): 9 to 10 s each on 16 vCPUs (AMD EPYC), summing to 28 s.", "Together these used 25 vCPU-minutes."]}}